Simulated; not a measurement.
{"formula": "CoPt", "space_group": "P4/nmm", "property": "magnetic ground state among collinear orders", "method": {"name": "r²SCAN", "program": "dft", "known_error": "On metals of V to Ni other than oxides and halides in our tests, it told rightly whether a magnet has a net moment or is an antiferromagnet in 82 of 96, made strong magnets' net moments 14% too large on average, and gave moments to 13 of 22 that have no magnetic order. Its competing phases and elements may have used any of our builds. Put on one zero, their energies agreed within 0.13 meV per atom in nine of ten, but about one magnetic run in fifty ended in another state."}, "notes": ["The moments are spins alone, and a site's is that within a sphere whose radius is about 0.4 of its atom's shortest bond.", "The values with spin–orbit coupling rest on a further run, with no atom moved and the spins started along c. All the others leave it out.", "Moments that are too large can reverse the polarisation's sign, as they do in iron.", "r²SCAN puts the magnetic metals Cr, Fe and Co too low in energy beside many of their compounds, so one that has been made can seem unstable, most of all where that element is among its competing phases.", "In our tests r²SCAN made most magnetic metals' net moments too large, a few by over half. A weak moment can be several times too large, and even a large one may not be real."], "caution": "Some of these results are doubtful; see the notes after them.", "values": {"magnetic_order": "ferromagnetic", "kind_of_order_is_decided_in_this_method": true, "net_moment_μB_per_formula_unit": 2.3, "magnetisation_T": 1.02, "site_moments_μB": {"Co": 2.13, "Pt": 0.29}, "spin_polarisation_at_fermi_level_percent": -63, "with_spin_orbit": {"sizes_of_spin_moments_μB": {"Co": 2.12, "Pt": 0.28}, "net_spin_moment_μB_per_formula_unit": 2.28}, "without_it_on_the_same_k_points": {"sizes_of_spin_moments_μB": {"Co": 2.13, "Pt": 0.29}, "net_spin_moment_μB_per_formula_unit": 2.3}, "list_of_orders": [{"order": "parallel spins", "energy_meV_per_magnetic_atom": 0}, {"order": "spins opposed in none of the Co–Co pairs at 2.41 Å, all at 5.99 Å and all at 7.12 Å", "energy_meV_per_magnetic_atom": 26}, {"order": "spins opposed in 1/4 of the Co–Co pairs at 2.41 Å, 3/4 at 5.99 Å and 3/5 at 7.12 Å", "energy_meV_per_magnetic_atom": 141}, {"order": "spins opposed in 1/4 of the Co–Co pairs at 2.41 Å, 1/4 at 5.99 Å and 3/5 at 7.12 Å", "energy_meV_per_magnetic_atom": 162}, {"order": "spins opposed in all of the Co–Co pairs at 2.41 Å, all at 5.99 Å and 4/5 at 7.12 Å", "energy_meV_per_magnetic_atom": 373}]}, "measured": ["Measured on CoPt (P4/mmm): net moment 1.2 μB/atom.", "Measured on CoPt (P4/mmm): ordered moment 1.7 μB (powder, for Co, neutron diffraction).", "Measured on CoPt (CuAuI type, P4/mmm): ordered moment 0.25 μB (for Pt, ordered).", "Measured on CoPt (P4/mmm): ordered moment 1.7 μB (for Co, on a powder).", "Measured on CoPt (CuAuI type, P4/mmm): ordered moment 0.25 μB (for Pt, atomically ordered).", "Measured on CoPt (P4/mmm): ordered moment 0.3 μB (for Pt).", "Measured on CoPt (L1_0, P4/mmm): saturation magnetisation 1.01 T (298 K).", "Measured on CoPt (L1_0, P4/mmm): saturation magnetisation 1.02 T.", "Measured on CoPt (L1_0, P4/mmm): saturation magnetisation 1.01 T.", "Measured on CoPt (tetragonal, P4/mmm): saturation moment per atom 1.18 μB.", "Measured on CoPt (CuAu type, P4/mmm): saturation moment per atom 1 μB (0 K, ordered state)."], "structure": {"origin_choice": 2, "cell": {"a": 2.723, "c": 7.121}, "sites": [["Co", "2c", 0.25, 0.25, 0.1014], ["Pt", "2c", 0.25, 0.25, 0.6474]], "relaxed_in": "r²SCAN", "starting_structure": "a calculated one from the Alexandria database"}, "ground_state": {"method": "r²SCAN", "program": "dft", "energy_above_hull_meV_per_atom": 68}, "notes_on_the_results": {"notes": ["By their coarse meshes of k-points, the list's energies can be several meV off.", "The polarisation is averaged over about 0.1 eV, and is negative since it favours the minority spin.", "Another structure of this formula, a measured one (COD 1525472) in space group P4/mmm, lies 65 meV per atom below the crystal.", "This is the lowest state found from 13 collinear starts. The list's distances and energies, per Co, are from rougher runs with fewer k-points, on the structure relaxed from parallel spins. With the two compared states relaxed and with the full k-points, the best other state lies 18.8 meV per Co higher. The list leaves out further states, from +293 up."]}}